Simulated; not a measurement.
{"material": "amorphous Al₇₀Hf₂₂Si₈ oxynitride with 34% N", "family": "amorphous high-κ oxides", "design": {"base": "Al", "second": "Hf", "second_percent": 22, "third": "Si", "third_percent": 8, "fourth": null, "fourth_percent": 0, "nitrogen": 34}, "nominal_atomic_percent": {"Al": 29.04, "Hf": 9.13, "N": 19.89, "O": 38.62, "Si": 3.32}, "method": "One cell of this glass, which learned potentials quenched from the melt and DFT then relaxed. One cell's values scatter about the glass's. Springs kept the hot anions from pairing. So fast a quench leaves more disorder than a real glass has, and the composition may really crystallise or unmix. VASP then calculated the cells in r²SCAN+rVV10 at one k-point, without spin. A cell counts as relaxed if no force is over 0.15 eV/Å. A learned potential proposes how the ions follow a strain or a field, and directions in which it slides are pinned. That can leave one cell's modulus a fifth too high. The moduli are Voigt's averages, an upper bound. Neighbours are counted within 1.32 times the cation's usual distance to its three nearest anions, and their means are over the cations. The mean bond length averages each kind of bond's median. The formation energy is from the elements' crystals and molecules, whose runs had their own cutoff and k-meshes, with no correction. The electrons' responses are plain r²SCAN's. The spectrum is of independent electrons on a finer mesh, with the empty bands raised by HSE06's shift. Tauc's line is fitted where α is 30,000 to 200,000 per cm, and no gap is given where it ends well below the cells' lowest transitions. The index is at 633 nm, from ε∞ in a finite field, with that spectrum's dispersion.", "check_against_measurements": {"summary": "Against measurements on dense films and bulk glasses of oxides and oxynitrides, this method's mean error, and its root-mean-square error in a change, were: density 1% low and 5% (45 cases); Young's modulus 18% low and 21% (29 cases); index 1% high and 3% (34 cases); dielectric constant κ 3% low and 37% (76 cases); Tauc gap 13% low and 23% (31 cases, and 1 with no value). Over amorphous materials of all sorts, they were 1% high and 2% for 50 bond lengths, and 1% high and 13% for 53 coordination numbers. No formation energy or thermal conductivity was compared.", "properties": {"density": {"bar": "met", "least_change_taken_as_resolved": "12%"}, "Young's modulus": {"bar": "missed, with an error in a change of 21% (23% among films), against a bar of 11% and 64% for predicting no change", "least_change_taken_as_resolved": "26%"}, "refractive index": {"bar": "missed, with an error in a change of 4.1% among films, against a bar of 3.5% and 19% for predicting no change", "least_change_taken_as_resolved": "7%"}, "dielectric constant κ": {"bar": "missed, with an error in a change of 37% (45% among films), against a bar of 15% and 90% for predicting no change", "least_change_taken_as_resolved": "57%"}, "Tauc gap": {"bar": "missed, with an error in a change of 23%, against a bar of 9% and 39% for predicting no change", "least_change_taken_as_resolved": "26%"}, "mean bond length": {"bar": "missed, with an error in a change of 2.7% among films, against a bar of 2% and 22% for predicting no change", "least_change_taken_as_resolved": "4%"}, "mean coordination number": {"bar": "missed, with an error in a change of 13% (15% among films), against a bar of 10% and 69% for predicting no change", "least_change_taken_as_resolved": "17%"}}}, "atoms_in_the_cell": {"Al": 29, "Hf": 9, "N": 19, "O": 39, "Si": 3}, "density_g_per_cm3": 4.892, "youngs_modulus_gpa": 172.906, "mean_coordination": 4.61, "mean_bond_length_angstrom": 1.909, "formation_energy_ev_per_atom": -2.636, "bulk_modulus_gpa": 131.585, "shear_modulus_gpa": 67.489, "failures": [], "structure_from_the_learned_potential": {"cubic_cell_side_angstrom": 10.462, "positions_angstrom": {"Al": [[4.269, 2.619, 8.573], [8.474, 4.854, 6.742], [4.291, 10.267, 7.452], [4.014, 7.381, 6.636], [6.845, 6.655, 8.701], [9.087, 2.893, 4.538], [5.397, 9.293, 4.828], [3.411, 2.222, 5.655], [2.837, 1.253, 2.659], [3.662, 0.12, 10.378], [1.543, 1.858, 7.66], [3.496, 5.17, 4.227], [4.016, 7.78, 9.593], [8.904, 6.129, 1.089], [7.412, 3.718, 9.508], [7.039, 8.819, 7.278], [5.867, 5.62, 0.909], [9.628, 10.371, 8.237], [9.192, 7.722, 8.624], [1.365, 7.2, 7.445], [2.238, 9.394, 5.05], [6.108, 6.664, 5.735], [0.906, 4.444, 6.016], [9.197, 8.527, 2.739], [9.971, 8.641, 5.64], [5.29, 2.663, 0.885], [5.437, 10.418, 2.45], [6.79, 8.362, 0.484], [2.909, 4.489, 1.289]], "Hf": [[0.147, 4.713, 9.546], [8.475, 5.608, 3.828], [0.794, 1.528, 0.431], [0.771, 8.687, 0.131], [6.984, 1.795, 7.217], [8.115, 0.628, 0.237], [6.042, 2.446, 4.162], [1.036, 6.877, 3.708], [3.693, 7.723, 2.159]], "N": [[3.071, 6.917, 8.212], [4.439, 6.392, 5.151], [4.697, 4.304, 1.083], [9.932, 10.281, 10.187], [7.1, 2.522, 0.503], [9.632, 4.446, 5.386], [1.018, 5.328, 7.697], [8.966, 4.344, 0.348], [1.219, 7.853, 5.788], [3.361, 1.391, 7.523], [7.915, 3.39, 3.169], [8.93, 9.007, 7.137], [2.859, 5.893, 2.563], [5.237, 7.349, 0.524], [9.334, 7.511, 4.274], [3.885, 9.194, 6.013], [7.52, 8.301, 9.271], [5.735, 7.292, 7.478], [1.983, 5.063, 10.226]], "O": [[0.513, 8.222, 8.589], [10.003, 5.683, 2.517], [0.337, 8.165, 2.009], [0.831, 2.682, 9.198], [9.9, 6.766, 10.164], [5.309, 2.227, 6.026], [9.42, 1.931, 1.282], [6.104, 10.38, 7.259], [2.293, 2.666, 1.588], [10.387, 1.964, 4.008], [6.67, 5.309, 9.772], [8.491, 6.211, 7.877], [3.618, 4.164, 8.191], [7.292, 5.736, 2.049], [5.188, 8.746, 3.135], [1.786, 5.269, 4.779], [1.785, 2.936, 6.236], [2.958, 0.903, 4.416], [6.738, 8.343, 5.43], [1.95, 0.084, 10.156], [4.059, 3.459, 4.352], [5.104, 1.794, 2.413], [7.213, 5.338, 5.536], [3.767, 10.372, 1.685], [7.798, 2.121, 5.446], [0.383, 0.672, 7.345], [6.536, 10.065, 1.053], [0.455, 9.972, 4.701], [4.319, 1.738, 10.15], [6.014, 0.388, 4.133], [2.715, 8.103, 0.374], [8.212, 7.908, 1.446], [6.002, 2.906, 8.553], [2.422, 8.456, 3.53], [8.295, 3.56, 7.924], [1.178, 0.497, 2.312], [8.141, 0.92, 8.694], [4.268, 9.496, 9.11], [9.094, 10.268, 2.876]], "Si": [[2.594, 5.29, 8.634], [10.461, 0.484, 3.466], [8.341, 3.216, 1.508]]}}, "structure_relaxed_by_dft": {"cubic_cell_side_angstrom": 10.452, "positions_angstrom": {"Al": [[4.266, 2.614, 8.572], [8.469, 4.846, 6.733], [4.293, 10.253, 7.442], [3.998, 7.374, 6.622], [6.835, 6.644, 8.704], [9.069, 2.899, 4.523], [5.403, 9.287, 4.834], [3.411, 2.217, 5.656], [2.871, 1.264, 2.655], [3.661, 0.102, 10.367], [1.544, 1.855, 7.658], [3.493, 5.169, 4.21], [4.027, 7.767, 9.572], [8.899, 6.119, 1.097], [7.406, 3.705, 9.505], [7.033, 8.809, 7.287], [5.856, 5.61, 0.921], [9.621, 10.375, 8.238], [9.178, 7.719, 8.614], [1.358, 7.189, 7.424], [2.24, 9.412, 5.034], [6.097, 6.655, 5.756], [0.906, 4.429, 5.994], [9.205, 8.522, 2.722], [9.959, 8.657, 5.638], [5.273, 2.65, 0.891], [5.432, 10.399, 2.452], [6.786, 8.351, 0.492], [2.897, 4.493, 1.284]], "Hf": [[0.119, 4.719, 9.519], [8.456, 5.636, 3.83], [0.815, 1.524, 0.431], [0.782, 8.665, 0.115], [6.98, 1.791, 7.214], [8.122, 0.603, 0.249], [6.026, 2.451, 4.158], [1.044, 6.882, 3.716], [3.684, 7.737, 2.148]], "N": [[3.063, 6.907, 8.199], [4.438, 6.378, 5.147], [4.685, 4.296, 1.086], [9.937, 10.263, 10.171], [7.085, 2.496, 0.511], [9.622, 4.452, 5.368], [1.014, 5.322, 7.672], [8.947, 4.332, 0.352], [1.219, 7.862, 5.774], [3.359, 1.385, 7.521], [7.893, 3.371, 3.154], [8.919, 9.009, 7.14], [2.856, 5.905, 2.553], [5.232, 7.337, 0.523], [9.329, 7.522, 4.272], [3.876, 9.184, 6.003], [7.51, 8.292, 9.266], [5.716, 7.288, 7.488], [1.951, 5.069, 10.216]], "O": [[0.514, 8.197, 8.582], [9.989, 5.675, 2.527], [0.348, 8.146, 1.997], [0.822, 2.679, 9.189], [9.878, 6.757, 10.155], [5.301, 2.22, 6.02], [9.425, 1.924, 1.263], [6.098, 10.368, 7.243], [2.293, 2.67, 1.579], [10.377, 1.982, 3.984], [6.664, 5.299, 9.775], [8.48, 6.202, 7.873], [3.608, 4.158, 8.201], [7.273, 5.732, 2.066], [5.186, 8.733, 3.144], [1.791, 5.27, 4.775], [1.787, 2.932, 6.233], [2.955, 0.889, 4.416], [6.731, 8.324, 5.442], [1.952, 0.077, 10.137], [4.046, 3.454, 4.345], [5.043, 1.782, 2.422], [7.208, 5.34, 5.538], [3.765, 10.327, 1.68], [7.789, 2.136, 5.445], [0.383, 0.673, 7.327], [6.531, 10.05, 1.064], [0.449, 9.975, 4.686], [4.308, 1.726, 10.145], [6.02, 0.389, 4.128], [2.726, 8.098, 0.357], [8.207, 7.889, 1.447], [5.998, 2.902, 8.544], [2.418, 8.463, 3.521], [8.297, 3.558, 7.925], [1.2, 0.505, 2.305], [8.131, 0.92, 8.698], [4.276, 9.485, 9.097], [9.098, 10.267, 2.83]], "Si": [[2.574, 5.286, 8.625], [0.009, 0.497, 3.444], [8.332, 3.194, 1.501]]}}, "run_times": ["melt and quench on the learned potential PET-MAD-S 1.6 (with VASP's single points, to correct its pressure), 6 runs (99 to 101 atoms): 6,089 to 6,901 s each on 4 vCPUs (AMD EPYC, Intel Xeon).", "r²SCAN+rVV10 relaxation in VASP, 6 runs (99 to 101 atoms): 193 to 467 s each on 16 vCPUs (AMD EPYC, Intel Xeon).", "r²SCAN response to a field in VASP, 4 runs (99 to 101 atoms): 816 to 1,156 s each on 16 vCPUs (AMD EPYC).", "r²SCAN+rVV10 force constants in VASP, 4 runs (99 to 101 atoms): 428 to 696 s each on 16 vCPUs (AMD EPYC).", "r²SCAN+rVV10 elastic constants in VASP, 6 runs (99 to 101 atoms): 521 to 914 s each on 16 vCPUs (AMD EPYC, Intel Xeon).", "HSE06 levels in VASP, 4 runs (99 to 101 atoms): 102 to 170 s each on 16 vCPUs (AMD EPYC, Intel Xeon).", "r²SCAN optical spectrum in VASP, 4 runs (99 to 101 atoms): 558 to 768 s each on 16 vCPUs (AMD EPYC)."]}